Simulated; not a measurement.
{"series": "decomposition of an adsorbed fragment, as the crystal changes (reaction: PHC(CH₃)₃* → PC(CH₃)₃* + H*; face: (001)-2×1; cover of the other sites: none; site: the two atoms of one dimer; other atom's group: H)", "what_changes": "the crystal", "about": "These values are gathered from the members' own records, and the series may have further members that aren't given here. A pair of members is compared in the methods that have both. The methods disagree on it if two put it in opposite orders, each by more than any stated margin, and it's otherwise too close to tell if one is within that margin. Signs are counted likewise. A percentage is null where the mean size is within the margin. Agreement between methods doesn't show that they're right.", "quantities": [{"quantity": "the barrier from the lowest earlier minimum on the surface to the saddle, in eV", "methods_and_checks": ["Plane-wave PAW DFT on slabs in the DFT code, with no zero-point terms. A learned potential proposed the structures, r²SCAN+rVV10 converged them, and any other method is a single point on those. This sort of step missed our check against measurements. Against a barrier that we estimated from the measured lifetime of SiH₃ on Si(001) and an assumed prefactor, with zero-point terms added and the lowest of our mechanisms, r²SCAN+rVV10 was 0.34 eV too low (36% of its size). On the same structures the error was 0.34 eV (37%) in HSE06-D3(BJ), 0.53 eV (56%) in rev-vdW-DF2, 0.40 eV (43%) in RPBE. RPBE has no dispersion term, so can put a state that dispersion binds, as it does a large adsorbed molecule, far too high. The methods' agreement is therefore also counted without it."], "members": [{"member": "Ge, at the two atoms of one dimer (Ge–PHC(CH₃)₃ and Ge–H)", "r²SCAN+rVV10": 1.29, "HSE06-D3(BJ)": 1.5, "rev-vdW-DF2": 1.25, "RPBE": 1.14}, {"member": "Si, at the two atoms of one dimer (Si–PHC(CH₃)₃ and Si–H)", "note": "Its own record lists a doubt.", "r²SCAN+rVV10": 0.93, "HSE06-D3(BJ)": 1.12, "rev-vdW-DF2": 0.91, "RPBE": 0.73}], "agreement": {"margin": 0.03, "all methods but RPBE": {"on_each_member's_sign": {"agree": 2, "disagree": 0}, "on_each_pair's_order": {"agree": 1, "disagree": 0}}, "all methods": {"on_each_member's_sign": {"agree": 2, "disagree": 0}, "on_each_pair's_order": {"agree": 1, "disagree": 0}}, "HSE06-D3(BJ) against r²SCAN+rVV10": {"on_each_member's_sign": {"agree": 2, "disagree": 0}, "on_each_pair's_order": {"agree": 1, "disagree": 0}, "mean_difference": 0.2, "mean_absolute_difference_as_percent_of_the_mean_size": 18.0, "mean_absolute_difference_in_changes_between_members_as_percent_of_their_mean_size": 5.6}, "rev-vdW-DF2 against r²SCAN+rVV10": {"on_each_member's_sign": {"agree": 2, "disagree": 0}, "on_each_pair's_order": {"agree": 1, "disagree": 0}, "mean_difference": -0.03, "mean_absolute_difference_as_percent_of_the_mean_size": 2.7, "mean_absolute_difference_in_changes_between_members_as_percent_of_their_mean_size": 5.6}, "RPBE against r²SCAN+rVV10": {"on_each_member's_sign": {"agree": 2, "disagree": 0}, "on_each_pair's_order": {"agree": 1, "disagree": 0}, "mean_difference": -0.175, "mean_absolute_difference_as_percent_of_the_mean_size": 15.8, "mean_absolute_difference_in_changes_between_members_as_percent_of_their_mean_size": 13.9}}}, {"quantity": "the largest rise on the whole way from the reactants to the products, any desorption included, in eV", "methods_and_checks": ["Plane-wave PAW DFT on slabs in the DFT code, with no zero-point terms. A learned potential proposed the structures, r²SCAN+rVV10 converged them, and any other method is a single point on those. This sort of step missed our check against measurements. Against a barrier that we estimated from the measured lifetime of SiH₃ on Si(001) and an assumed prefactor, with zero-point terms added and the lowest of our mechanisms, r²SCAN+rVV10 was 0.34 eV too low (36% of its size). On the same structures the error was 0.34 eV (37%) in HSE06-D3(BJ), 0.53 eV (56%) in rev-vdW-DF2, 0.40 eV (43%) in RPBE. RPBE has no dispersion term, so can put a state that dispersion binds, as it does a large adsorbed molecule, far too high. The methods' agreement is therefore also counted without it."], "members": [{"member": "Ge, at the two atoms of one dimer (Ge–PHC(CH₃)₃ and Ge–H)", "r²SCAN+rVV10": 1.29, "HSE06-D3(BJ)": 1.5, "rev-vdW-DF2": 1.25, "RPBE": 1.14}, {"member": "Si, at the two atoms of one dimer (Si–PHC(CH₃)₃ and Si–H)", "note": "Its own record lists a doubt.", "r²SCAN+rVV10": 0.93, "HSE06-D3(BJ)": 1.12, "rev-vdW-DF2": 0.91, "RPBE": 0.73}], "agreement": {"margin": 0.03, "all methods but RPBE": {"on_each_member's_sign": {"agree": 2, "disagree": 0}, "on_each_pair's_order": {"agree": 1, "disagree": 0}}, "all methods": {"on_each_member's_sign": {"agree": 2, "disagree": 0}, "on_each_pair's_order": {"agree": 1, "disagree": 0}}, "HSE06-D3(BJ) against r²SCAN+rVV10": {"on_each_member's_sign": {"agree": 2, "disagree": 0}, "on_each_pair's_order": {"agree": 1, "disagree": 0}, "mean_difference": 0.2, "mean_absolute_difference_as_percent_of_the_mean_size": 18.0, "mean_absolute_difference_in_changes_between_members_as_percent_of_their_mean_size": 5.6}, "rev-vdW-DF2 against r²SCAN+rVV10": {"on_each_member's_sign": {"agree": 2, "disagree": 0}, "on_each_pair's_order": {"agree": 1, "disagree": 0}, "mean_difference": -0.03, "mean_absolute_difference_as_percent_of_the_mean_size": 2.7, "mean_absolute_difference_in_changes_between_members_as_percent_of_their_mean_size": 5.6}, "RPBE against r²SCAN+rVV10": {"on_each_member's_sign": {"agree": 2, "disagree": 0}, "on_each_pair's_order": {"agree": 1, "disagree": 0}, "mean_difference": -0.175, "mean_absolute_difference_as_percent_of_the_mean_size": 15.8, "mean_absolute_difference_in_changes_between_members_as_percent_of_their_mean_size": 13.9}}}, {"quantity": "the reaction energy, in eV", "methods_and_checks": ["Plane-wave PAW DFT on slabs in the DFT code, with no zero-point terms. A learned potential proposed the structures, r²SCAN+rVV10 converged them, and any other method is a single point on those. This sort of step missed our check against measurements. Against a barrier that we estimated from the measured lifetime of SiH₃ on Si(001) and an assumed prefactor, with zero-point terms added and the lowest of our mechanisms, r²SCAN+rVV10 was 0.34 eV too low (36% of its size). On the same structures the error was 0.34 eV (37%) in HSE06-D3(BJ), 0.53 eV (56%) in rev-vdW-DF2, 0.40 eV (43%) in RPBE. RPBE has no dispersion term, so can put a state that dispersion binds, as it does a large adsorbed molecule, far too high. The methods' agreement is therefore also counted without it."], "members": [{"member": "Ge, at the two atoms of one dimer (Ge–PHC(CH₃)₃ and Ge–H)", "r²SCAN+rVV10": 0.08, "HSE06-D3(BJ)": 0.18, "rev-vdW-DF2": 0.17, "RPBE": 0.01}, {"member": "Si, at the two atoms of one dimer (Si–PHC(CH₃)₃ and Si–H)", "note": "Its own record lists a doubt.", "r²SCAN+rVV10": -0.67, "HSE06-D3(BJ)": -0.57, "rev-vdW-DF2": -0.57, "RPBE": -0.74}], "agreement": {"margin": 0.03, "all methods but RPBE": {"on_each_member's_sign": {"agree": 2, "disagree": 0}, "on_each_pair's_order": {"agree": 1, "disagree": 0}}, "all methods": {"on_each_member's_sign": {"agree": 1, "disagree": 0, "too_close_to_tell": 1}, "on_each_pair's_order": {"agree": 1, "disagree": 0}}, "HSE06-D3(BJ) against r²SCAN+rVV10": {"on_each_member's_sign": {"agree": 2, "disagree": 0}, "on_each_pair's_order": {"agree": 1, "disagree": 0}, "mean_difference": 0.1, "mean_absolute_difference_as_percent_of_the_mean_size": 26.7, "mean_absolute_difference_in_changes_between_members_as_percent_of_their_mean_size": 0.0}, "rev-vdW-DF2 against r²SCAN+rVV10": {"on_each_member's_sign": {"agree": 2, "disagree": 0}, "on_each_pair's_order": {"agree": 1, "disagree": 0}, "mean_difference": 0.095, "mean_absolute_difference_as_percent_of_the_mean_size": 25.3, "mean_absolute_difference_in_changes_between_members_as_percent_of_their_mean_size": 1.3}, "RPBE against r²SCAN+rVV10": {"on_each_member's_sign": {"agree": 1, "disagree": 0, "too_close_to_tell": 1}, "on_each_pair's_order": {"agree": 1, "disagree": 0}, "mean_difference": -0.07, "mean_absolute_difference_as_percent_of_the_mean_size": 18.7, "mean_absolute_difference_in_changes_between_members_as_percent_of_their_mean_size": 0.0}}}]}